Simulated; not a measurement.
{"formula": "Rb2Cu(SO4)2·6H2O", "space_group": "P2_1/c", "property": "effective masses", "method": {"name": "r²SCAN without spin–orbit coupling or phonons, as the bare bands' conductivity masses, averaged over each edge's carriers at 300 K", "program": "The DFT code and BoltzTraP2 26.3.1"}, "notes": ["A carrier's mass is the harmonic mean over directions.", "The distance to the next band is the least at one k-point, among the states within 0.1 eV of the edge.", "A density-of-states mass is that of one band with both spins which would hold as many carriers.", "The moments are held in their order, which a real crystal may have lost at 300 K. Another order, even of nearly the same energy, can halve or double a heavy mass.", "Values are capped at 50 mₑ. A heavier mass is only rough, and the interpolation's noise can make it far too light.", "The remaining notes are on the crystal's structure and ground state.", "r²SCAN can choose the wrong magnetic order, or give one to a crystal that really has none."], "caution": "Some of these results are doubtful; see the notes after them.", "structure": {"cell": {"a": 6.213, "b": 12.296, "c": 9.231, "beta": 105.08}, "sites": [["Rb", "4e", 0.3484, 0.1509, 0.6178], ["Cu", "2a", 0, 0, 0], ["H", "4e", 0.009, 0.6921, 0.6719], ["H", "4e", 0.0765, 0.6016, 0.793], ["H", "4e", 0.0821, 0.1235, 0.2303], ["H", "4e", 0.3101, 0.6398, 0.5338], ["H", "4e", 0.3137, 0.0909, 0.1972], ["H", "4e", 0.3266, 0.5597, 0.4035], ["S", "4e", 0.274, 0.6377, 0.1117], ["O", "4e", 0.0262, 0.1177, 0.8046], ["O", "4e", 0.0548, 0.6681, 0.1366], ["O", "4e", 0.1576, 0.1117, 0.1503], ["O", "4e", 0.2432, 0.5728, 0.9736], ["O", "4e", 0.287, 0.5634, 0.5003], ["O", "4e", 0.4015, 0.5712, 0.241], ["O", "4e", 0.4042, 0.7373, 0.1022]], "relaxed_in": "r²SCAN", "starting_structure": "a calculated one from the Materials Project"}, "values": {"electron_mass_mₑ": "over 50", "electron_masses_by_direction_mₑ": {"along a": "over 50", "along b": "over 50", "normal to the ab plane": "over 50"}, "electron_density_of_states_mass_mₑ": 14, "effective_density_of_conduction_states_at_300_K_per_cm3": 1.3e+21, "conduction_bottom_at": "Γ", "distance_to_the_next_conduction_band_of_its_spin_eV": 0.0, "distance_to_the_conduction_bottom_of_the_other_spin_eV": 3.07, "hole_mass_mₑ": "over 50", "hole_masses_by_direction_mₑ": {"along b": 41, "along c": "over 50", "normal to the bc plane": "over 50"}, "hole_density_of_states_mass_mₑ": 13, "effective_density_of_valence_states_at_300_K_per_cm3": 1.2e+21, "valence_top_at": "Γ", "distance_to_the_next_valence_band_of_its_spin_eV": 0.0, "distance_to_the_valence_top_of_the_other_spin_eV": 0.66}, "ground_state": {"method": "r²SCAN", "program": "dft", "energy_above_hull_meV_per_atom": 0, "magnetic_order": "ferromagnetic", "kind_of_order_is_decided_in_this_method": false}, "notes_on_the_results": {"notes": ["Electrons, whose edge lies at Γ: 51 mₑ along a, 380 along b and 690 normal to the ab plane, with a harmonic mean of 130. Their density-of-states mass, that of one band with both spins which would hold as many carriers as all their valleys do, is 14.2 mₑ. At the edge's own wavevector, the next band of its spin lies 0.02 eV higher. Among the states within 0.1 eV of the edge, that vertical distance falls to zero. The other spin's edge lies about 3.07 eV higher.", "Holes, whose edge lies at Γ: 41.3 mₑ along b, 60 along c and over 2600 normal to the bc plane, with a harmonic mean of 73. Their density-of-states mass, that of one band with both spins which would hold as many carriers as all their valleys do, is 12.9 mₑ. At the edge's own wavevector, the next band of its spin lies 0.04 eV lower. Among the states within 0.1 eV of the edge, that vertical distance falls to zero. The other spin's edge lies about 0.66 eV lower.", "The gap of these bands, 1.47 eV, is well under HSE06's, 4.54, but HSE06 can overstate the gaps of such compounds, so either may be the nearer.", "The interpolation failed our checks on a uniform k-mesh of 90 points, so these masses are from one of 210, with any finer points near the band edges.", "The remaining notes are on the crystal's structure and ground state.", "The magnetic order is undecided, since the lowest states are too close to rank with confidence.", "Without a U, the gap in r²SCAN of a compound with moments on an open d shell can be several times too narrow."], "on_the_method": {"known_error": "We have no test on magnets or on bands as narrow as its electrons' and holes', whose masses depend strongly on the functional, and whose real carriers often hop as small polarons."}}, "run_times": {"this_property": ["r²SCAN single point with band energies, 8 runs (62 atoms, 63 k-points, spin-polarised): from 41 s (bands at 32 k-points) to 8.7 min (bands at 320 k-points) on 16 vCPUs, summing to 32 min.", "BoltzTraP2, band interpolation and Boltzmann transport, 2 runs (62 atoms, 4 bands): 2 s (46 irreducible k-points) and 2 s (164 irreducible k-points) on 4 vCPUs (AMD EPYC).", "Together these used 8.6 vCPU-hours."]}}